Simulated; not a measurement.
{"formula": "GaTe", "space_group": "C2/m", "property": "point defect", "of": {"defect": "O on Te's site", "site": ["Te", "4i", 0.3395, 0, 0.3249]}, "method": {"name": "r²SCAN+rVV10 supercell at one k-point, searched from several starting structures in PBEsol, corrected for its size, and set against HSE06's band edges", "program": "VASP 6.6.1, with our DFT code for the band edges and the permittivity, and pydefect 0.10.1 for the correction", "known_error": "This sort of defect wasn't checked systematically, but donors' levels deeper than 0.1 eV were 0.4 eV from measured ones on average, and anion vacancies' 0.6 eV; formation energies were 0.5 eV off for Schottky and Frenkel pairs, nearly all in halides, and a like calculation of neutral oxygen vacancies was 0.8 eV off."}, "notes": ["Charges from +2 to −2 were calculated, in a supercell of 48 atoms whose images lie 10.7 Å apart. There, at one mean-value k-point, away from Γ, VASP relaxed 16 defect structures with PBEsol, and then, with r²SCAN+rVV10, the best at each charge that the defect held. A relaxation stops, often at its first step in the second functional, once it is predicted to gain under 4 meV more in the first or 8 meV in the second, and that gain is counted. One that runs out of steps may have up to 50 meV left. The size correction (after Kumagai and Oba) uses a static permittivity of 7.7 to 12.3 by axis. Of three sites it is on the one that is lowest at a charge of 0, by 0.10 and 0.21 eV in PBEsol. Its other charges were started only there, and on another site its levels may differ.", "O₂ is taken as no richer than at 1000 K and 1 bar, and all else is at 0 K.", "The remaining notes are on the crystal's structure and ground state.", "The gap in r²SCAN+rVV10 is typically 20 to 30% too narrow, by our tests."], "caution": "Some of these results are doubtful; see the notes after them.", "structure": {"cell": {"a": 17.595, "b": 4.084, "c": 10.543, "beta": 105.3}, "sites": [["Ga", "4i", 0.0629, 0, 0.0824], ["Ga", "4i", 0.2604, 0, 0.6986], ["Ga", "4i", 0.3623, 0, 0.583], ["Te", "4i", 0.0409, 0, 0.3253], ["Te", "4i", 0.3395, 0, 0.3249], ["Te", "4i", 0.345, 0, 0.9482]], "relaxed_in": "r²SCAN+rVV10", "starting_structure": "a measured one from the Crystallography Open Database"}, "values": {"host_band_gap_eV": 1.68, "stable_charges": [0, -2], "transition_levels": [{"charges": "0/-2", "above_valence_band_eV": 1.47, "below_conduction_band_eV": 0.22}], "formation_energy_with_fermi_level_at_valence_band_top_eV": {"0": 1.29, "-1": 2.94, "-2": 4.22}, "formation_energy_with_fermi_level_in_mid_gap_eV": 1.29, "growth_for_these_energies": {"favours_the_defect": "most", "chemical_potentials_from_elements_at_0_K_eV": {"O": -3.59, "Te": -0.83}, "in_equilibrium_with": ["solid GaO from our own calculations"]}, "capture_of_a_carrier": {"charge_before": -2, "captures": "hole", "zero_phonon_line_eV": 1.29, "relaxation_energy_eV": 0.99, "mean_phonon_energy_meV": 7, "huang_rhys_factor": 141.6, "classical_barrier_to_nonradiative_capture_eV": 0.02, "emission_peak_if_radiative_eV": null, "emission_width_at_300_K_eV": null}}, "ground_state": {"method": "r²SCAN+rVV10", "program": "our DFT code", "energy_above_hull_meV_per_atom": 0, "magnetic_order": "none"}, "notes_on_the_results": {"notes": ["Aligned by the mean electrostatic potential, HSE06's valence-band top lies 0.16 eV below r²SCAN+rVV10's, and its conduction-band bottom 0.24 eV above r²SCAN+rVV10's, whose gap is 1.28 eV with the supercell's settings. These values leave out spin–orbit coupling, which narrows the ground state's gap by 0.05 eV. Unless it is said below, a deep level stays put while those edges move, so its depth changes by that edge's shift.", "The level (0/−2) takes more than one electron at once (negative U), and there the charge −1 lies 0.18 eV higher.", "At a charge of 0, it has 3 Ga at 1.97 to 1.99 Å, where Te had 3 Ga at 2.66 Å, and lies 1.0 Å off the site. At a charge of −2, it has 3 Ga at 1.90 to 2.13 Å, where Te had 3 Ga at 2.66 Å, and lies 1.0 Å off the site, and one Ga atom has moved 1.4 Å towards the defect's site.", "At a charge of −2 the defect can capture a hole from the valence-band top, which frees 1.29 eV. The atoms then move, by 16.6 amu^½ Å in mass-weighted distance, and give 0.99 eV to phonons, so the emission peaks at 0.29 eV. Of that relaxation, 0.03 eV is the correction for the cell's size, mostly for the ions' polarisation beyond it. The motion and its forces are only those within the cell. By the forces that set off that motion, the phonons' mean energy is 7 meV, and so the Huang–Rhys factor is 142. That makes the band 0.20 eV wide at half its height in the cold, and 0.54 eV at 300 K. The two states' parabolas cross 0.02 eV up, which is the classical barrier to capture without light. Any error in HSE06's gap passes into these energies. This capture is at the level (−1/−2), 1.29 eV above the valence-band top and 0.40 eV below the conduction-band bottom. That isn't among the levels above, since the state at a charge of −1 misses being stable by 0.18 eV where it comes nearest. In that state, with one unpaired electron and 51% of the atoms' spin on six Ga and two Te, it has 3 Ga at 1.95 to 1.98 Å, where Te had 3 Ga at 2.66 Å, and lies 1.0 Å off the site. Stiff modes rule the phonons' mean energy, so the Huang–Rhys factor is a lower bound. By these energies so much of what the capture frees goes to phonons that it would hardly give light, so its peak and width are only for information. In our tests in GaN, this method's emission peaks were 0.15 to 0.9 eV too low.", "That near the conduction-band bottom, and at so high a charge, (0/−2) may not lie in the gap at all, given the error of the correction for the cell's size.", "The level (0/−2) lies inside r²SCAN's own conduction band, and would leave the gap if it moved with that edge to HSE06's. An electron that might trap itself beside it wasn't sought. Only the nearest neighbours are listed, so longer bonds may be left out."]}, "run_times": {"this_property": ["Our DFT code, r²SCAN single point, 2 runs (12 atoms): 7 s (36 k-points) and 12 s (120 k-points) on 4 vCPUs (AMD EPYC).", "Our DFT code, r²SCAN single point with band energies (12 atoms, 36 k-points, bands at 63 k-points): 13 s on 16 vCPUs (AMD EPYC).", "Our DFT code, r²SCAN single point with band energies, 4 runs (12 atoms): from 7 s (36 k-points, bands at 11 k-points) to 15 s (60 k-points, bands at 4 k-points) on 4 vCPUs (AMD EPYC), summing to 44 s.", "Our DFT code, HSE06 single point with band energies (12 atoms, 60 k-points, bands at 5 k-points): 2.7 min on 32 vCPUs (AMD EPYC).", "Our DFT code, r²SCAN DFPT Γ-point phonons, permittivity and Born charges with their ground state (12 atoms, 60 k-points, further k-points of its own for the field's response): 3.0 min on 16 vCPUs (AMD EPYC).", "pydefect, finite-size charge corrections, 17 runs: 2 to 4 s each on 4 vCPUs, summing to 43 s.", "Its runs, timed or not, include those on the perfect crystal, and any on an element, but not those behind its hull of competing phases."]}}